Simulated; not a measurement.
{"formula": "KLiSe", "space_group": "P4/nmm", "property": "vacancy", "of": {"defect": "Li vacancy", "charge": 0}, "method": {"name": "r²SCAN supercell, relaxed in a fixed cell", "program": "dft", "known_error": "In 25 pure metals the vacancy's energy was 0.3 eV from the measured one on average and up to 1.1 eV off, and five vacancies other than O's in compounds with a gap were 0.2 to 1.1 eV too low; no alloy or metallic compound was checked, and of magnetic compounds only two oxides, whose O vacancies were 0.3 and 0.9 eV too high."}, "notes": ["It is in a supercell of 60 atoms that repeats every 12.4 Å.", "In the compound the chemical potential of Li is at most its element's, and wherever it is lower, the vacancy costs less by as much.", "This functional tends to spread holes that may really be localised, with a distortion and a deep level, and no starting structure was made to localise a single one.", "Only the neutral defect was calculated, though in a crystal with a gap a charged one may cost less.", "The remaining notes are on the crystal's structure and ground state.", "The gap in r²SCAN is typically 20 to 30% too narrow, by our tests."], "caution": "The crystal's structure or ground state is in some doubt; see the notes after the results.", "values": {"formation_energy_with_its_atom_put_in_its_element_eV": 3.19, "the_same_with_no_atom_moved_eV": 3.47, "element_as": "bcc Li (space group Im-3m)", "change_of_net_moment_muB": null}, "structure": {"origin_choice": 2, "cell": {"a": 4.498, "c": 7.227}, "sites": [["K", "2c", 0.25, 0.25, 0.3387], ["Li", "2a", 0.75, 0.25, 0], ["Se", "2c", 0.25, 0.25, 0.8076]], "relaxed_in": "r²SCAN", "starting_structure": "a measured one from the Crystallography Open Database"}, "ground_state": {"method": "r²SCAN", "program": "dft", "energy_above_hull_meV_per_atom": 0, "magnetic_order": "none"}, "notes_on_the_results": {"notes": ["Relaxing moves the nearest atoms: 4 Se by 0.15 Å outwards.", "It has no moment in this cell, where both spins share an odd number of electrons equally, though a lone vacancy would have at least one unpaired. The crystal's gap in r²SCAN is 3.22 eV, and the vacancy leaves 1.0 holes in the valence band or near it.", "A learned potential (PET-OMat) gave DFT its first guess, and found no other low minimum by pushing the atoms around this vacancy.", "The remaining notes are on the crystal's structure and ground state.", "Learned potentials relaxed some other structures of this formula and put them higher, and DFT didn't calculate them, so one may still be lower."]}, "run_times": {"this_property": ["The learned potential PET-OMat, relaxations of a supercell with a vacancy (59 atoms, 1 defect position): 35 s on 16 vCPUs (AMD EPYC).", "r²SCAN relaxation in a fixed cell, 2 runs (4 k-points): 14 s (60 atoms, 5 steps) and 19 s (59 atoms, 3 steps) on 16 vCPUs (AMD EPYC).", "r²SCAN single point, 3 runs (59 atoms): from 14 s (16 k-points) to 36 s (4 k-points, spin-polarised) on 16 vCPUs (AMD EPYC), summing to 85 s.", "r²SCAN single point, 3 runs: from 2 s (6 atoms, 40 k-points) to 38 s (59 atoms, 4 k-points) on 4 vCPUs (AMD EPYC), summing to 44 s.", "Together these used 44 vCPU-minutes.", "Its runs, timed or not, include those on the perfect crystal, but not any shared ones behind its element's energy."]}}